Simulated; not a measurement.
{"formula": "CsNaIn2I4", "space_group": "P2/m", "property": "band gap", "method": {"name": "HSE06, without phonons or spin–orbit coupling, but for the values that name the coupling", "program": "dft", "known_error": "In our tests on 31 oxides and halides of Zn, Cd, Ga, In, Ge, Sn or Sb, HSE06's gap was nearly always narrower than the measured one, by 0.55 eV on average."}, "notes": ["The change that spin–orbit coupling makes to the gap is from HSE06 made self-consistent with it.", "Coordinates of k are in the reciprocal axes of the conventional cell."], "values": {"band_gap_eV": 2.51, "gap_type": "indirect", "valence_top_at": "zone-boundary point k = (0, 0.5, 0.5)", "conduction_bottom_at": "zone-boundary point k = (0.5, 0, 0)", "least_direct_gap_eV": 2.57, "least_direct_gap_at": "zone-boundary point k = (0.5, 0, 0)", "band_gap_with_spin_orbit_eV": 2.45, "least_direct_gap_with_spin_orbit_eV": 2.49}, "structure": {"cell": {"a": 8.567, "b": 4.92, "c": 8.715, "beta": 108.9}, "sites": [["Cs", "1a", 0, 0, 0], ["Na", "1f", 0, 0.5, 0.5], ["In", "1e", 0.5, 0.5, 0], ["In", "1g", 0.5, 0, 0.5], ["I", "2m", 0.2453, 0, 0.7274], ["I", "2n", 0.2579, 0.5, 0.2794]], "relaxed_in": "r²SCAN+rVV10", "starting_structure": "a calculated one from the Alexandria database"}, "ground_state": {"method": "r²SCAN+rVV10", "program": "dft", "energy_above_hull_meV_per_atom": 96, "band_gap_eV": 2.09, "band_gap_with_spin_orbit_eV": 2.04, "magnetic_order": "none"}, "run_times": {"this_property": ["HSE06 single point with band energies, 2 runs (8 atoms): 10 s (12 k-points, bands at 2 k-points) and 33 s (45 k-points, bands at 10 k-points) on 16 vCPUs (Intel Xeon).", "HSE06+SOC single point with band energies (8 atoms, 12 k-points, bands at 2 k-points): 84 s on 16 vCPUs (Intel Xeon).", "Together these used 34 vCPU-minutes."]}}